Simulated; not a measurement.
{"series": "Grain boundaries in Ni (fcc): the misorientation of the (113) twin, on other planes through [1-10]", "what_changes": "the plane's inclination to (113)", "about": "These values are gathered from the members' own records, and the series may have further members that aren't given here. A pair of members is compared in the methods that have both. The methods disagree on it if two put it in opposite orders, each by more than any stated margin, and it's otherwise too close to tell if one is within that margin. Signs are counted likewise. A percentage is null where the mean size is within the margin. Agreement between methods doesn't show that they're right.", "quantities": [{"quantity": "the boundary's energy, in J/m²", "methods_and_checks": ["DFT at 0 K in the DFT code, on the lowest form that a search with potentials found, but for any that was set aside. The parted faces keep the boundary's repeat, with no larger reconstruction, and may keep part of the boundary. This sort missed its lab check, of clean boundaries in metals. The median of three of our higher-energy boundaries stood for a polycrystal. The energies were measured hot, and ours are at 0 K. Works of separation are unchecked."], "members": [{"member": "0.0°, Σ11 (113)[1-10] symmetric tilt boundary"}, {"member": "70.5°, Σ11 (77-1)/(-5-57)[1-10] asymmetric tilt boundary"}]}, {"quantity": "the work of separation, in J/m²", "methods_and_checks": ["DFT at 0 K in the DFT code, on the lowest form that a search with potentials found, but for any that was set aside. The parted faces keep the boundary's repeat, with no larger reconstruction, and may keep part of the boundary. This sort missed its lab check, of clean boundaries in metals. The median of three of our higher-energy boundaries stood for a polycrystal. The energies were measured hot, and ours are at 0 K. Works of separation are unchecked."], "members": [{"member": "0.0°, Σ11 (113)[1-10] symmetric tilt boundary"}, {"member": "70.5°, Σ11 (77-1)/(-5-57)[1-10] asymmetric tilt boundary"}]}, {"quantity": "the excess volume, in Å³/Å²", "methods_and_checks": ["DFT at 0 K in the DFT code, on the lowest form that a search with potentials found, but for any that was set aside. The parted faces keep the boundary's repeat, with no larger reconstruction, and may keep part of the boundary. This sort missed its lab check, of clean boundaries in metals. The median of three of our higher-energy boundaries stood for a polycrystal. The energies were measured hot, and ours are at 0 K. Works of separation are unchecked."], "members": [{"member": "0.0°, Σ11 (113)[1-10] symmetric tilt boundary"}, {"member": "70.5°, Σ11 (77-1)/(-5-57)[1-10] asymmetric tilt boundary"}]}]}